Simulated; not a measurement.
{"formula": "IrTe2Cl", "space_group": "R3m", "property": "relaxed structure and formation energy", "method": {"name": "r²SCAN+rVV10", "program": "our DFT code", "known_error": "On layered crystals in our tests, it missed measured formation enthalpies by 0.08 eV per atom and volumes by 1.9% on average. Its competing phases and elements may have used any of our builds. Put on one zero, their energies agreed within 0.13 meV per atom in nine of ten, but about one magnetic run in fifty ended in another state."}, "notes": ["A learned potential took the relaxation's first steps, and DFT finished it. No distortion of lower symmetry was looked for, except any that an order of spins or orbitals brings, so the crystal may be unstable against one.", "The values with spin–orbit coupling rest on a further run, with no atom moved. All the others leave it out. In our tests on six compounds, our DFT code and VASP differed by 0.01 eV per atom on average in the coupling's effect on the formation energy.", "The hull is built from a list of measured and predicted phases of these elements, in the same method. Most of those were relaxed by a learned potential and then loosely by DFT, which in a few left the potential's cell as it was.", "In our tests the cohesive energies of 22 transition metals missed by 0.4 eV per atom on average, and a compound carries its elements' errors in proportion.", "A label such as Te1 counts that element's sites, in the structure's order.", "The formation energy is relative to fcc Ir, trigonal Te and Cl₂ molecules.", "Without spin–orbit coupling, a narrow gap in r²SCAN+rVV10 of a compound of Sb, Te, Hg or Tl can be too wide as well as too narrow.", "With spin–orbit coupling a gap in r²SCAN+rVV10 is usually too narrow, so it needn't be nearer the real one than the gap without."], "caution": "Some of these results are doubtful; see the notes after them.", "values": {"formation_energy_eV_per_atom": -0.406, "energy_above_hull_meV_per_atom": 150, "cohesive_energy_eV_per_atom": 3.89, "band_gap_eV": 0.69, "gap_is_direct": false, "least_direct_gap_eV": 1.32, "density_g_per_cm3": 7.19, "volume_Å3_per_atom": 27.9, "magnetic_order": "none", "formation_energy_with_spin_orbit_eV_per_atom": -0.39, "band_gap_with_spin_orbit_eV": 0.23, "least_direct_gap_with_spin_orbit_eV": 0.94, "dimensions_of_bonding": 2, "is_polar": true, "nearest_neighbours_Å": {"Te–Cl": 2.4, "Ir–Te": 2.57}, "neighbours": {"Ir": "6 Te (3 at 2.57 and 3 at 2.75 Å) [IrTe₆ octahedron, angles 80 to 104°]", "Te1": "3 Ir at 2.75 Å", "Te2": "1 Cl at 2.40 Å and 3 Ir at 2.57 Å", "Cl": "1 Te at 2.40 Å"}, "lowest_mixture_of_other_formulas": [{"formula": "IrTe2", "space_group": "C2/m", "share_of_atoms": 0.625, "formation_energy_eV_per_atom": -0.341, "structure_is_from": "the Materials Project"}, {"formula": "TeCl4", "space_group": "C2/c", "share_of_atoms": 0.208, "formation_energy_eV_per_atom": -0.803, "structure_is_from": "the Materials Project"}, {"formula": "IrTeCl2", "space_group": "C2/m", "share_of_atoms": 0.167, "formation_energy_eV_per_atom": -0.638, "structure_is_by_analogy": true}], "energy_above_that_mixture_meV_per_atom": 80}, "structure": {"cell": {"a": 4.051, "c": 23.556}, "sites": [["Ir", "3a", 0, 0, 0], ["Te", "3a", 0, 0, 0.2722], ["Te", "3a", 0, 0, 0.7119], ["Cl", "3a", 0, 0, 0.8139]], "relaxed_in": "r²SCAN+rVV10", "before_relaxation": {"source": "a calculated one from the Alexandria database", "space_group": "Cm", "cell": {"a": 7.119, "b": 4.113, "c": 8.936, "beta": 106.05}, "sites": [["Ir", "2a", 0, 0, 0], ["Te", "2a", 0.3767, 0, 0.1247], ["Te", "2a", 0.6093, 0, 0.8351], ["Cl", "2a", 0.4733, 0, 0.4061]]}}, "notes_on_the_results": {"notes": ["With a gap as narrow as this crystal's, r²SCAN+rVV10 can put the wrong valley lowest, as it does in Ge.", "The crystal's relaxation moved far from the starting structure.", "The crystal's relaxation began in space group Cm with 4 atoms in the primitive cell, and ended within 0.03 Å of the higher symmetry of space group R3m.", "The strongest bonds, judged by their lengths, form layers, and the shortest contact between those is Te–Cl at 3.76 Å.", "The crystal lies 150 meV per atom above another structure of this formula, one from our own calculations in space group Pca2_1. That structure has a formation energy of −0.556 eV per atom and 24.8 Å³ per atom, and is listed with 16 atoms in its primitive cell. On its own mesh of k-points, that structure's gap is 1.4 eV in r²SCAN+rVV10.", "No moments survive from a start with parallel spins.", "The band gap is indirect, from the zone-boundary point k = (0, 0, 1.5) to a point near k = (0.32, 0.32, 0). The least direct gap lies at the zone-boundary point k = (0, 0, 1.5). Here k is in the reciprocal axes of the conventional cell."]}, "run_times": {"relaxation_and_ground_state": ["The learned potential PET-MAD, first guess at the structure, which DFT may not use (4 atoms): 8 s on 4 vCPUs (AMD EPYC).", "Our DFT code, r²SCAN+rVV10 single point, 3 runs (4 atoms): from 8 s (96 k-points) to 19 s (400 k-points) on 4 vCPUs (Intel Xeon), summing to 40 s.", "Our DFT code, r²SCAN+rVV10 relaxation, 2 runs (4 atoms): 25 s (192 k-points, 5 steps) and 43 s (144 k-points, 15 steps) on 4 vCPUs (Intel Xeon).", "Our DFT code, r²SCAN+rVV10 relaxation (4 atoms, 324 k-points, 2 steps): 14 s on 16 vCPUs (Intel Xeon).", "Our DFT code, r²SCAN+rVV10 single point with band energies (4 atoms, 200 k-points, bands at 309 k-points): 14 s on 16 vCPUs (Intel Xeon).", "Our DFT code, r²SCAN+rVV10 single point with band energies (4 atoms, 200 k-points, bands at 28 k-points): 13 s on 4 vCPUs (Intel Xeon).", "Our DFT code, r²SCAN+rVV10+SOC single point with band energies (4 atoms, 96 k-points, bands at 13 k-points): 17 s on 4 vCPUs (Intel Xeon).", "Our DFT code, r²SCAN+rVV10+SOC single point with band energies (4 atoms, 96 k-points, with a search for the band edges over many further k-points): 20 s on 16 vCPUs (Intel Xeon).", "Together these used 23 vCPU-minutes."]}}